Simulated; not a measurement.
{"formula": "Fr2EuP2O7", "space_group": "C2/c", "property": "magnetic ground state among collinear orders", "method": {"name": "r²SCAN", "program": "dft", "known_error": "On compounds whose moments are Eu's in our tests, it told rightly whether a magnet has a net moment or is an antiferromagnet in 40 of 65, gave a net moment to 25 of the 51 antiferromagnets, and gave moments to all 6 that have no magnetic order."}, "notes": ["The moments are spins alone, and a site's is that within a sphere whose radius is about 0.4 of its atom's shortest bond.", "The values with spin–orbit coupling rest on a further run, with no atom moved and the spins started along c. All the others leave it out.", "Nearly all the compounds of Fr from which the hull is built are copies of like elements' compounds, so a missing competing phase is likelier than usual.", "r²SCAN can make the volume of a compound of divalent Eu 5% too small.", "r²SCAN puts europium's filled 4f states too high, so the real gap may be much wider than r²SCAN's.", "The ground state's two gaps alone don't show whether spin–orbit coupling has inverted the bands.", "With spin–orbit coupling a gap in r²SCAN is usually too narrow, unless the bands are inverted, so it needn't be nearer the real one than the gap without."], "caution": "Some of these results are doubtful; see the notes after them.", "structure": {"cell": {"a": 10.71, "b": 6.169, "c": 13.505, "beta": 106.21}, "sites": [["Fr", "8f", 0.1415, 0.23, 0.6665], ["Eu", "4c", 0.25, 0.25, 0], ["P", "8f", 0.0381, 0.2646, 0.3691], ["O", "4e", 0, 0.1796, 0.25], ["O", "8f", 0.091, 0.2832, 0.1046], ["O", "8f", 0.1084, 0.4806, 0.374], ["O", "8f", 0.1235, 0.0806, 0.4252]], "relaxed_in": "r²SCAN", "starting_structure": "a guess, made by putting other elements into another crystal's structure, with its cell estimated from like compounds, by learned potentials and a fit to DFT's volumes"}, "values": {"magnetic_order": "ferromagnetic", "kind_of_order_is_decided_in_this_method": false, "net_moment_μB_per_formula_unit": 7.0, "magnetisation_T": 0.38, "site_moments_μB": {"Eu": 6.77}, "with_spin_orbit": {"sizes_of_spin_moments_μB": {"Eu": 6.74}, "net_spin_moment_μB_per_formula_unit": 6.98}, "without_it_on_the_same_k_points": {"sizes_of_spin_moments_μB": {"Eu": 6.77}, "net_spin_moment_μB_per_formula_unit": 7.0}, "list_of_orders": [{"order": "parallel spins", "energy_meV_per_magnetic_atom": 0}, {"order": "spins opposed in none of the Eu–Eu pairs at 6.18 Å and half at 7.35 Å", "energy_meV_per_magnetic_atom": 0.0}, {"order": "spins opposed in none of the Eu–Eu pairs at 6.18 Å and all at 7.35 Å", "energy_meV_per_magnetic_atom": 0.1}, {"order": "spins opposed in 2/3 of the Eu–Eu pairs at 6.18 Å and half at 7.35 Å", "energy_meV_per_magnetic_atom": 0.3}]}, "ground_state": {"method": "r²SCAN", "program": "dft", "energy_above_hull_meV_per_atom": 0}, "notes_on_the_results": {"notes": ["By their coarse meshes of k-points, the list's energies can be several meV off.", "The lowest orders that were compared lie within 1 meV per magnetic atom of each other, so in this method the crystal would order only below about 10 K, if at all, unless other pairs of spins couple more strongly.", "Going by its formulas, the lowest mixture of competing phases holds more trivalent Eu than the crystal does. r²SCAN binds that ion too weakly, and so puts the crystal too low against that mixture.", "The magnetic order is undecided, since the lowest states are too close to rank with confidence. One of them has opposed spins and no net moment, and the values are for another.", "This is the lowest state found from ten collinear starts. The list's distances and energies, per Eu, are from rougher runs with fewer k-points, on the structure relaxed from parallel spins. With the full k-points, and relaxed only where that promised a gain, the best other state of short period (spins opposed in none of the pairs at 6.18 Å and all at 7.35 Å) lies 0.1 meV per Eu higher. An order that turns over less often, as with two layers up and two down, or unevenly, as with one spin in four, lies closer to parallel spins, at 0.0 meV per Eu with the full k-points, but isn't counted as the best other state. The gap depends on the order: in r²SCAN and on the same k-points, another state, with opposed spins and no net moment, has a gap that is 0.07 eV wider. The list leaves out further states, from +0.3 up."]}}